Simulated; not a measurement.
{"material": "amorphous SiO₂/largely crystalline HfO₂ with an oxide layer of 75% Be and 25% Ta", "family": "dipole layers between amorphous silica and largely crystalline hafnia", "design": {"dopant": "Be", "codopant": "Ta", "share": 25}, "added_cations_1e14_per_cm2": {"Be": 5.44, "Ta": 1.81}, "method": "Learned potentials made this structure. NEP89 quenched the two films, and PET-MAD relaxed them, and then, with every mass set to 25 u, melted the middle of the stack at 5000 K, held it at 3200 K for 4.5 ps, cooled it to 1400 K in 9 ps and then to 100 K, and relaxed it. r²SCAN at 500 eV (PAW, Γ point, dipole correction) then relaxed it for up to 12 steps, towards 0.12 eV/Å. Atoms tagged 0 stayed where the potentials put them, and those tagged 2 moved as one body. The undoped stacks' and crystalline oxides' values were calculated beforehand in the DFT code, with the same PAW files. A threshold shift is the vacuum step of a blank, which is the same stack with a layer of HfO₂, less this stack's.", "check_against_measurements": "This method missed its check: for six elements, differences between mean shifts were 0.32 V off, where 0.25 was allowed and predicting no change gives 0.44. That supports a large change's direction, and not its size. The other quantities are unchecked. No measured shift was compared for Be.", "limits": "There is no silicon channel, gate metal or fixed charge, and the layer was put at the interface by hand. The potentials have no explicit long-range electrostatics. PET-MAD's energies favour large dipoles more than r²SCAN's do, so it probably exaggerates differences between layers. The slab's free faces can set its gap. The melt's height is fixed by an assumed volume for each oxide, which the added thickness mostly repeats.", "note": "This is one small glass. Its step scatters from glass to glass by 0.6 to 1.2 V, depending on the layer, so only the mean of many is a prediction. A state's shares are as the DFT code divides it among the atoms, and another division would give other shares.", "zero_of_the_shifts": "The blank only adds HfO₂ to HfO₂, which should shift nothing, yet its vacuum step lies 0.26 ± 0.05 V from that of the stack with no layer, for an unknown cause. So the zero of these shifts is unsure by about that much, and those from the blank were mostly more negative than the measured ones.", "threshold_shift_of_all_cells_V": {"mean": 0.172, "standard_error": 0.075, "cells": 128, "mean_from_the_stack_with_no_layer": 0.437}, "r2SCAN": {"vacuum_step_hafnia_less_silica_eV": -2.478, "slab_gap_eV": 3.618, "highest_filled_state_shares": {"O": 0.96, "Si": 0.04, "Hf": 0.0, "Be": 0.01, "Ta": 0.0}, "lowest_empty_state_shares": {"O": 0.4, "Si": 0.0, "Hf": 0.58, "Be": 0.0, "Ta": 0.01}, "threshold_shift_V": 1.594, "largest_force_left_eV_per_angstrom": 0.06, "dopants": {"Be": {"effective_coordination_number": 3.21, "oxygen_bond_angstrom": 1.571, "share_of_its_oxygens_on_Si": 0.13, "share_of_its_oxygens_on_Hf": 0.67}, "Ta": {"effective_coordination_number": 4.8, "oxygen_bond_angstrom": 1.938, "share_of_its_oxygens_on_Si": 0.2, "share_of_its_oxygens_on_Hf": 0.6}}, "Si_O_Si_bridges": 46, "oxygens_on_one_Si": 4, "O_O_bonds": 0}, "structure_from_the_learned_potentials": {"cell_angstrom": [10.5, 10.5, 28.0], "elements": "O Si O O O O Si O O O Si O O Si O O Si Si Si O O Si O O O Si Si O Si O O O Si O O Si Si O O Si O Si O Si O O O O Si Si O O Si O O Si O O Si O O O O O O O Si O O O Si O O O Hf O O O O O Hf O O Hf O O Hf O O O Hf O O O Hf O O O Hf O Hf O O O O O O O O O O O Hf O O Hf Hf Hf O O Hf O O Hf Hf Hf Hf Hf Hf Hf O O O Hf Hf Hf O O O O O O Hf O O O Be O O O O O Ta Be Be Ta Be O O Be O O Be", "tags": "0100100010110011011101001011001101001001100010000001001000010111011011111122122211121122122121122121112221121222221121222221212221111111211112121111111111111111111", "positions_angstrom": [[7.891, 5.193, 6.393], [9.335, 1.776, 10.425], [6.822, 0.282, 8.123], [1.609, 0.13, 8.073], [1.735, 1.476, 10.438], [0.536, 1.276, 5.952], [8.693, 3.921, 7.057], [8.406, 7.182, 8.094], [3.21, 9.069, 11.718], [0.491, 7.145, 7.986], [9.015, 4.651, 10.159], [7.806, 1.787, 9.928], [2.058, 3.404, 5.443], [9.74, 7.282, 9.033], [9.854, 6.04, 10.106], [6.926, 8.769, 10.011], [4.563, 2.6, 8.331], [3.138, 7.517, 11.29], [3.729, 4.013, 10.713], [7.563, 5.001, 10.687], [5.439, 8.671, 7.826], [9.666, 9.355, 11.472], [3.94, 5.146, 5.304], [1.858, 6.798, 5.713], [2.92, 4.945, 9.681], [4.308, 0.776, 6.003], [6.445, 5.29, 11.807], [8.138, 9.095, 17.044], [6.03, 9.64, 8.976], [7.02, 7.79, 5.92], [5.742, 9.502, 12.235], [3.788, 0.975, 12.095], [7.302, 1.797, 8.389], [9.832, 8.634, 9.996], [4.41, 7.724, 5.558], [0.564, 7.515, 6.39], [6.83, 8.438, 11.615], [9.622, 7.086, 5.762], [4.414, 2.258, 5.254], [2.426, 1.85, 11.891], [9.569, 0.501, 11.399], [1.221, 1.483, 8.875], [6.127, 2.892, 8.429], [3.434, 6.524, 6.04], [5.05, 4.726, 11.214], [3.928, 3.719, 7.377], [5.436, 10.142, 5.645], [4.317, 1.161, 7.594], [8.194, 6.815, 6.514], [3.628, 3.622, 5.788], [8.135, 2.38, 7.105], [2.021, 7.308, 10.065], [0.884, 2.815, 6.372], [3.536, 6.479, 7.65], [10.118, 1.466, 9.045], [1.424, 10.497, 6.451], [8.848, 4.271, 8.618], [2.868, 0.084, 5.715], [5.616, 8.594, 6.209], [9.664, 3.32, 10.914], [0.703, 9.109, 6.132], [6.445, 6.922, 12.024], [2.802, 3.428, 11.906], [4.859, 10.298, 9.92], [10.112, 3.799, 6.284], [4.016, 2.667, 9.824], [3.177, 6.468, 9.214], [1.507, 2.741, 7.888], [3.073, 6.543, 12.531], [8.319, 8.774, 12.182], [4.428, 10.118, 11.485], [4.346, 7.146, 10.177], [1.412, 7.109, 14.4], [2.752, 8.837, 18.131], [10.072, 0.722, 21.216], [8.325, 10.106, 20.93], [9.94, 0.896, 19.007], [6.573, 9.784, 22.741], [8.323, 7.383, 20.738], [8.32, 2.133, 20.73], [10.155, 4.881, 17.414], [3.032, 5.169, 15.016], [8.284, 1.157, 16.96], [4.822, 8.637, 22.319], [10.104, 6.184, 19.058], [9.892, 2.641, 15.32], [1.321, 8.639, 22.322], [1.321, 4.86, 20.932], [9.87, 5.744, 15.521], [4.821, 10.107, 20.927], [8.321, 3.384, 22.316], [4.932, 3.729, 16.815], [8.322, 4.858, 20.93], [10.165, 3.423, 18.91], [8.259, 7.711, 18.672], [3.073, 2.092, 22.686], [3.076, 7.343, 22.694], [6.565, 6.288, 19.099], [6.572, 5.972, 21.221], [3.201, 0.993, 18.85], [9.895, 10.174, 17.167], [3.101, 3.556, 18.688], [4.819, 4.859, 20.931], [6.568, 7.344, 22.689], [6.571, 2.092, 22.684], [4.775, 6.267, 17.198], [8.397, 3.768, 17.122], [4.818, 7.384, 20.734], [1.363, 6.265, 17.045], [4.819, 2.133, 20.73], [10.068, 2.09, 22.689], [1.321, 10.108, 20.929], [3.071, 0.722, 21.215], [1.318, 7.386, 20.74], [10.137, 8.749, 18.627], [8.377, 2.382, 18.68], [8.323, 8.636, 22.32], [3.107, 4.94, 16.884], [3.07, 9.785, 22.742], [1.318, 2.135, 20.732], [4.82, 3.384, 22.316], [10.073, 9.783, 22.745], [10.069, 7.341, 22.698], [1.329, 7.532, 18.659], [10.071, 5.974, 21.224], [1.395, 2.336, 18.568], [1.32, 3.386, 22.318], [6.573, 0.721, 21.214], [3.07, 5.974, 21.223], [6.573, 10.25, 17.521], [8.261, 6.357, 17.241], [1.163, 0.823, 17.114], [6.606, 1.0, 19.098], [6.529, 5.081, 17.422], [4.651, 7.724, 18.548], [4.796, 2.48, 18.64], [6.571, 4.532, 22.744], [6.484, 8.786, 18.935], [4.908, 9.244, 17.0], [6.552, 3.526, 18.824], [3.043, 6.398, 19.115], [10.071, 4.531, 22.746], [3.279, 0.062, 16.834], [3.07, 4.532, 22.746], [0.14, 8.409, 16.014], [6.889, 2.767, 15.242], [5.588, 2.537, 16.001], [5.173, 1.265, 16.886], [0.02, 0.118, 15.025], [6.798, 4.42, 13.065], [0.368, 9.093, 12.573], [7.027, 5.394, 15.431], [1.025, 1.778, 15.078], [0.53, 6.787, 15.685], [8.363, 2.561, 15.901], [1.044, 8.976, 14.373], [2.608, 6.143, 13.907], [2.612, 9.664, 15.073], [1.446, 1.685, 13.214], [6.87, 4.178, 14.494], [2.868, 1.777, 15.692], [1.287, 3.659, 16.934], [8.383, 6.015, 15.695]]}, "structure_after_r2SCAN": {"cell_angstrom": [10.5, 10.5, 28.0], "elements": "O Si O O O O Si O O O Si O O Si O O Si Si Si O O Si O O O Si Si O Si O O O Si O O Si Si O O Si O Si O Si O O O O Si Si O O Si O O Si O O Si O O O O O O O Si O O O Si O O O Hf O O O O O Hf O O Hf O O Hf O O O Hf O O O Hf O O O Hf O Hf O O O O O O O O O O O Hf O O Hf Hf Hf O O Hf O O Hf Hf Hf Hf Hf Hf Hf O O O Hf Hf Hf O O O O O O Hf O O O Be O O O O O Ta Be Be Ta Be O O Be O O Be", "tags": "0100100010110011011101001011001101001001100010000001001000010111011011111122122211121122122121122121112221121222221121222221212221111111211112121111111111111111111", "positions_angstrom": [[7.891, 5.193, 6.393], [9.301, 1.829, 10.438], [6.822, 0.282, 8.123], [1.609, 0.13, 8.073], [1.771, 1.462, 10.419], [0.536, 1.276, 5.952], [8.693, 3.921, 7.057], [8.406, 7.182, 8.094], [3.212, 9.124, 11.684], [0.491, 7.145, 7.986], [8.972, 4.701, 10.14], [7.783, 1.798, 9.93], [2.058, 3.404, 5.443], [9.74, 7.282, 9.033], [9.861, 6.063, 10.125], [6.908, 8.764, 10.02], [4.563, 2.6, 8.331], [3.125, 7.585, 11.228], [3.71, 4.05, 10.693], [7.485, 5.161, 10.483], [5.439, 8.671, 7.826], [9.623, 9.395, 11.389], [3.94, 5.146, 5.304], [1.858, 6.798, 5.713], [2.89, 4.98, 9.677], [4.308, 0.776, 6.003], [6.451, 5.327, 11.697], [7.954, 8.991, 16.751], [6.03, 9.64, 8.976], [7.02, 7.79, 5.92], [5.738, 9.527, 12.252], [3.8, 1.018, 12.12], [7.302, 1.797, 8.389], [9.783, 8.675, 9.931], [4.41, 7.724, 5.558], [0.564, 7.515, 6.39], [6.816, 8.454, 11.62], [9.622, 7.086, 5.762], [4.414, 2.258, 5.254], [2.43, 1.875, 11.857], [9.527, 0.533, 11.393], [1.221, 1.483, 8.875], [6.127, 2.892, 8.429], [3.434, 6.524, 6.04], [5.007, 4.781, 11.233], [3.928, 3.719, 7.377], [5.436, 10.142, 5.645], [4.317, 1.161, 7.594], [8.194, 6.815, 6.514], [3.628, 3.622, 5.788], [8.135, 2.38, 7.105], [2.019, 7.375, 10.009], [0.884, 2.815, 6.372], [3.536, 6.479, 7.65], [10.122, 1.519, 9.081], [1.424, 10.497, 6.451], [8.848, 4.271, 8.618], [2.868, 0.084, 5.715], [5.616, 8.594, 6.209], [9.571, 3.378, 10.95], [0.703, 9.109, 6.132], [6.438, 6.942, 12.055], [2.783, 3.454, 11.884], [4.879, 10.332, 9.927], [10.112, 3.799, 6.284], [4.024, 2.702, 9.828], [3.173, 6.496, 9.199], [1.507, 2.741, 7.888], [3.037, 6.59, 12.445], [8.315, 8.798, 12.165], [4.437, 10.164, 11.484], [4.345, 7.181, 10.153], [1.213, 7.019, 14.187], [2.538, 8.75, 17.854], [9.842, 0.667, 20.902], [8.094, 10.05, 20.615], [9.707, 0.832, 18.71], [6.342, 9.728, 22.427], [8.093, 7.327, 20.423], [8.089, 2.077, 20.416], [9.895, 4.79, 17.099], [2.767, 5.0, 14.713], [8.062, 1.058, 16.661], [4.591, 8.581, 22.004], [9.862, 6.11, 18.74], [9.596, 2.501, 14.993], [1.09, 8.583, 22.008], [1.09, 4.804, 20.618], [9.63, 5.686, 15.22], [4.591, 10.051, 20.613], [8.091, 3.328, 22.002], [4.713, 3.623, 16.51], [8.092, 4.802, 20.616], [9.946, 3.356, 18.595], [8.056, 7.625, 18.361], [2.842, 2.036, 22.371], [2.846, 7.287, 22.38], [6.309, 6.219, 18.78], [6.341, 5.916, 20.907], [2.995, 0.923, 18.602], [9.696, 10.077, 16.899], [2.846, 3.474, 18.341], [4.589, 4.803, 20.616], [6.338, 7.288, 22.375], [6.34, 2.036, 22.37], [4.52, 6.164, 16.883], [8.153, 3.667, 16.814], [4.587, 7.328, 20.42], [1.139, 6.086, 16.768], [4.589, 2.077, 20.416], [9.838, 2.034, 22.374], [1.091, 10.052, 20.615], [2.841, 0.667, 20.901], [1.088, 7.33, 20.425], [9.91, 8.68, 18.394], [8.142, 2.299, 18.364], [8.093, 8.58, 22.006], [2.897, 4.817, 16.568], [2.84, 9.729, 22.428], [1.088, 2.079, 20.418], [4.59, 3.328, 22.002], [9.843, 9.727, 22.431], [9.838, 7.285, 22.384], [1.099, 7.452, 18.321], [9.841, 5.918, 20.91], [1.169, 2.246, 18.276], [1.089, 3.33, 22.004], [6.343, 0.665, 20.9], [2.84, 5.918, 20.908], [6.375, 10.14, 17.222], [8.032, 6.246, 16.949], [0.975, 0.713, 16.896], [6.382, 0.921, 18.792], [6.284, 4.992, 17.116], [4.434, 7.629, 18.242], [4.575, 2.392, 18.327], [6.34, 4.476, 22.429], [6.29, 8.708, 18.646], [4.704, 9.138, 16.743], [6.318, 3.452, 18.533], [2.812, 6.33, 18.816], [9.84, 4.475, 22.432], [3.095, -0.02, 16.58], [2.839, 4.476, 22.431], [0.05, 8.315, 15.88], [6.65, 2.647, 14.942], [5.34, 2.42, 15.681], [4.986, 1.16, 16.604], [-0.09, 0.031, 14.824], [6.972, 4.343, 12.815], [0.386, 9.094, 12.397], [6.781, 5.289, 15.148], [0.822, 1.796, 14.931], [0.316, 6.689, 15.428], [8.113, 2.414, 15.59], [0.944, 8.914, 14.201], [2.403, 6.079, 13.69], [2.54, 9.558, 14.827], [1.365, 1.712, 13.11], [6.74, 4.052, 14.221], [2.706, 1.716, 15.54], [0.991, 3.451, 16.526], [8.138, 5.929, 15.394]]}, "run_times": ["melt and quench of 2 cells with the learned potential PET-MAD, 64 runs (163 atoms): 3,108 to 7,064 s each on 4 vCPUs (AMD EPYC).", "r²SCAN relaxation, 128 runs (163 atoms): 104 to 1,560 s each on 16 vCPUs (AMD EPYC, Intel Xeon).", "HSE06 single point, 4 runs (163 atoms): 369 to 661 s each on 16 vCPUs (AMD EPYC, Intel Xeon)."]}